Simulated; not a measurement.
{"formula": "LiTiF5", "space_group": "C2/c", "property": "electric field gradients and quadrupole couplings", "method": {"name": "r²SCAN", "program": "dft", "known_error": "In our tests on 74 crystals, 83 quadrupole couplings of various elements lay typically 10% from the measured ones, and within 25% four times in five, though small ones can be far off."}, "notes": ["The gradients are for atoms at rest. Vzz is the tensor's principal value of largest size. A coupling is the size of eQVzz/h, for the isotope's tabulated quadrupole moment Q (Stone, IAEA, INDC(NDS)-0833, 2021). A site's number counts its element's sites in the structure's order.", "The remaining notes are on the crystal's structure and ground state.", "The gap of a halide in r²SCAN is typically 25 to 35% too narrow, by our tests."], "values": {"sites": {"Li": {"Vzz_1e21_V_per_m2": -0.11, "asymmetry": 0.38, "isotope": "7Li", "quadrupole_coupling_size_MHz": 0.106, "highest_NQR_line_MHz": 0.054}, "Ti": {"Vzz_1e21_V_per_m2": 8.25, "asymmetry": 0.08, "Vzz_axis": "towards a neighbouring F", "isotope": "49Ti", "quadrupole_coupling_size_MHz": 49.3, "highest_NQR_line_MHz": 10.6}, "F1": {"Vzz_1e21_V_per_m2": 9.94, "asymmetry": 0.17}, "F2": {"Vzz_1e21_V_per_m2": 4.71, "asymmetry": 0.8}, "F3": {"Vzz_1e21_V_per_m2": 5.2, "asymmetry": 0.49}}}, "structure": {"cell": {"a": 8.129, "b": 6.733, "c": 7.559, "beta": 118.66}, "sites": [["Li", "4e", 0, 0.4414, 0.25], ["Ti", "4a", 0, 0, 0], ["F", "4e", 0, 0.9296, 0.25], ["F", "8f", 0.0299, 0.2632, 0.4564], ["F", "8f", 0.2445, 0.4653, 0.861]], "relaxed_in": "r²SCAN", "starting_structure": "a calculated one from the Alexandria database"}, "ground_state": {"method": "r²SCAN", "program": "dft", "energy_above_hull_meV_per_atom": 12, "magnetic_order": "none"}, "notes_on_the_results": {"notes": ["Among the atoms of Ti, Vzz lies along 2 different directions."]}, "run_times": {"this_property": ["r²SCAN single point with electric field gradients (14 atoms, 243 k-points): 9 s on 16 vCPUs (Intel Xeon)."]}}